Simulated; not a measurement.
{"formula": "Au8Al2Si", "space_group": "Immm", "property": "Bader charges", "method": {"name": "r²SCAN, with Bader's analysis of the density", "program": "our DFT code", "known_error": "In our tests on over 100 crystals, our DFT code's and VASP's mean charges of an element differed by 0.01 e in the median, and by about 0.3 e at most, in perchlorates, where our DFT code's match a calculation with all the electrons."}, "notes": ["Sites are numbered by element in the order of the structure's list, and are given only where an element's atoms differ by 0.05 e or more.", "A Bader charge is not an oxidation state: in a salt it's usually smaller, and in an alloy it also counts how the atoms share the space.", "Our own script averages the atoms' charges, and gives any maximum of the density on a bond between two like atoms of a non-metal or metalloid to those atoms.", "Electrons between the atoms, as in an electride, count as an atom's unless the density has a maximum there.", "The values leave out spin–orbit coupling."], "values": {"mean_charges_e": {"Au": -0.59, "Al": 1.87, "Si": 0.99}, "charges_of_unlike_sites_e": {"Au1": -0.46, "Au2": -0.49, "Au3": -0.71}, "mean_basin_volumes_Å3": {"Au": 20.5, "Al": 7.3, "Si": 10.9}}, "structure": {"cell": {"a": 4.307, "b": 6.354, "c": 13.858}, "sites": [["Au", "4g", 0, 0.2646, 0], ["Au", "4i", 0, 0, 0.199], ["Au", "8l", 0, 0.2392, 0.3663], ["Al", "4j", 0.5, 0, 0.3277], ["Si", "2b", 0, 0.5, 0.5]], "relaxed_in": "r²SCAN", "starting_structure": "a calculated one from the Alexandria database"}, "ground_state": {"method": "r²SCAN", "program": "our DFT code", "energy_above_hull_meV_per_atom": 67, "magnetic_order": "none"}, "run_times": {"this_property": ["Our DFT code, r²SCAN single point with Bader charges (11 atoms, 480 k-points): 47 s on 4 vCPUs (Intel Xeon)."]}}